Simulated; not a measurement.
{"formula": "Y10Sn3Sb3", "space_group": "P-62m", "property": "relaxed structure and formation energy", "method": {"name": "r²SCAN", "program": "dft", "known_error": "On alloys and other crystals with few anions or none in our tests, it missed measured formation enthalpies by 0.05 eV per atom and volumes by 1.5% on average. Its competing phases and elements may have used any of our builds. Put on one zero, their energies agreed within 0.13 meV per atom in nine of ten, but about one magnetic run in fifty ended in another state."}, "notes": ["A learned potential took the relaxation's first steps, and DFT finished it. No distortion of lower symmetry was looked for, except any that an order of spins or orbitals brings, so the crystal may be unstable against one.", "The values with spin–orbit coupling rest on a further run, with no atom moved. All the others leave it out.", "The hull is built from a list of measured and predicted phases of these elements, in the same method. Most of those were relaxed by a learned potential and then loosely by DFT, which in a few left the potential's cell as it was.", "In our tests the cohesive energies of 22 transition metals missed by 0.4 eV per atom on average, and a compound carries its elements' errors in proportion.", "The states at the Fermi level are averaged over about 0.1 eV.", "A label such as Y1 counts that element's sites, in the structure's order.", "Our list of phases has no other structure of this formula, so none was compared.", "r²SCAN puts grey tin, the reference for Sn, about 0.1 eV per atom too far below white tin, the metal (against the real difference in Mehl et al., arXiv:2010.07168). So a metal's formation energy can be about 0.1 eV too high for each Sn atom, as our fit to measured intermetallics also finds, with a wide scatter. That changes its energy above the hull only where elemental Sn is a competing phase."], "caution": "Some of these results are doubtful; see the notes after them.", "structure": {"cell": {"a": 8.96, "c": 6.474}, "sites": [["Y", "3f", 0.2431, 0, 0], ["Y", "3g", 0.7559, 0, 0.5], ["Y", "4h", "1/3", "2/3", 0.2505], ["Sn", "3f", 0.6088, 0, 0], ["Sb", "3g", 0.3898, 0, 0.5]], "relaxed_in": "r²SCAN", "before_relaxation": {"source": "a calculated one from the Alexandria database", "space_group": "P-62m", "cell": {"a": 8.982, "c": 6.455}, "sites": [["Y", "3f", 0.242, 0, 0], ["Y", "3g", 0.7574, 0, 0.5], ["Y", "4h", "1/3", "2/3", 0.2501], ["Sn", "3f", 0.6076, 0, 0], ["Sb", "3g", 0.3913, 0, 0.5]]}}, "values": {"formation_energy_eV_per_atom": -0.983, "energy_above_hull_meV_per_atom": 0, "cohesive_energy_eV_per_atom": 4.65, "band_gap_eV": 0.0, "states_at_fermi_level_per_eV_per_atom": 0.64, "unenhanced_sommerfeld_coefficient_mJ_per_K2_per_mol_of_atoms": 1.51, "density_g_per_cm3": 5.94, "volume_Å3_per_atom": 28.13, "magnetic_order": "none", "kind_of_order_is_decided_in_this_method": false, "list_of_orders": [{"order": "parallel spins", "energy_meV_per_magnetic_atom": -2.3}, {"order": "no moments", "energy_meV_per_magnetic_atom": 0}], "formation_energy_with_spin_orbit_eV_per_atom": -0.983, "band_gap_with_spin_orbit_eV": 0.0, "states_at_fermi_level_with_spin_orbit_per_eV_per_atom": 0.64, "dimensions_of_bonding": 3, "is_polar": false, "nearest_neighbours_Å": {"Y–Sb": 3.06, "Y–Sn": 3.07}, "neighbours": {"Y1": "3 Sn (2 at 3.07 and 1 at 3.28 Å), 2 Sb at 3.49 Å and 10 Y (2 at 3.77, 4 at 3.82 and 4 at 3.90 Å)", "Y2": "3 Sb (2 at 3.06 and 1 at 3.28 Å), 2 Sn at 3.50 Å and 10 Y (2 at 3.79, 4 at 3.82 and 4 at 3.90 Å)", "Y3": "3 Sn at 3.21 Å, 3 Sb at 3.21 Å and 8 Y (1 at 3.23, 1 at 3.24 and 6 at 3.82 Å)", "Sn": "9 Y at 3.07 to 3.50 Å", "Sb": "9 Y at 3.06 to 3.49 Å"}, "shortest_distances_of_other_pairs_Å": {"Sn–Sb": 3.79}, "lowest_mixture_of_other_formulas": [{"formula": "Y5Sb3", "space_group": "P6_3/mcm", "share_of_atoms": 0.5, "formation_energy_eV_per_atom": -1.094, "structure_is_from": "the Materials Project"}, {"formula": "Y5Sn3", "space_group": "P6_3/mcm", "share_of_atoms": 0.5, "formation_energy_eV_per_atom": -0.866, "structure_is_from": "the Materials Project"}], "energy_above_that_mixture_meV_per_atom": -2}, "notes_on_the_results": {"notes": ["The formation energy is relative to hcp Y (ferromagnetic in r²SCAN, unlike the real metal; the moments lower that metal by about 40 meV per Y atom), grey Sn and rhombohedral Sb.", "The relaxed crystal is itself among the listed phases, one from Alexandria.", "The magnetic order is undecided, since the lowest states are too close to rank with confidence. One of them has a net moment of 1.1 μB per formula unit, and the values are for another.", "No state is clearly lower than this one, of those found from eight collinear starts. The list's distances and energies, per magnetic atom, are from rougher runs with fewer k-points, on the structure relaxed from parallel spins. With the full k-points, and relaxed only where that promised a gain, this state lies 0.1 meV per magnetic atom above parallel spins. That is so slight that the simpler state is shown by convention. The atoms that count as magnetic here are 2/5 of the Y."]}, "run_times": {"relaxation_and_ground_state": ["The learned potential PET-MAD, first guess at the structure, which DFT may not use (16 atoms): 10 s on 4 vCPUs (Intel Xeon).", "r²SCAN single point, 13 runs: from 13 s (16 atoms, 96 k-points, light settings) to 5.2 min (16 atoms, 288 k-points, spin-polarised) on 4 vCPUs, summing to 32 min.", "r²SCAN single point (16 atoms, 288 k-points, spin-polarised): 6 s on one H100 GPU.", "r²SCAN relaxation, 2 runs (16 atoms, 150 k-points): 4 s (4 steps) and 6 s (spin-polarised, 3 steps) on one H100 GPU.", "r²SCAN single point with band energies (16 atoms, 150 k-points, bands at 68 k-points): 16 s on 16 vCPUs (AMD EPYC).", "r²SCAN single point with density of states (16 atoms, 80 k-points, 640-point k-mesh for the density of states): 59 s on 4 vCPUs (Intel Xeon 6975P-C).", "r²SCAN+SOC single point with density of states (16 atoms, 80 k-points, 640-point k-mesh for the density of states): 37 s on 16 vCPUs (AMD EPYC).", "Together these used 2.4 vCPU-hours and 16 s of an H100."]}}